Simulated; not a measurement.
{"formula": "Ba4Cu3Au", "space_group": "Pmm2", "property": "Mössbauer parameters", "of": {"nucleus": "197Au"}, "method": {"name": "r²SCAN", "program": "dft", "known_error": "Those of linear gold(I) were 11 to 38% too small, and those of square-planar gold(III) up to 1.9 mm/s off, most of all where the measured one is near zero."}, "notes": ["Spin–orbit coupling is left out, which can move the gradients at and beside Au. In our tests it moved some heavy elements' by next to nothing, and Bi's in Bi₂Se₃ by over half.", "The line was fitted to shifts from −1.47 to +2.45 mm/s, so one outside that range may be further off."], "structure": {"cell": {"a": 4.546, "b": 4.555, "c": 12.94}, "sites": [["Ba", "1a", 0, 0, 0], ["Ba", "1b", 0, 0.5, 0.4978], ["Ba", "1c", 0.5, 0, 0.7293], ["Ba", "1d", 0.5, 0.5, 0.2296], ["Cu", "1a", 0, 0, 0.3208], ["Cu", "1b", 0, 0.5, 0.8104], ["Cu", "1c", 0.5, 0, 0.4067], ["Au", "1d", 0.5, 0.5, 0.9218]], "relaxed_in": "r²SCAN", "starting_structure": "a calculated one from the Alexandria database"}, "values": {"sites": {"Au": {"isomer_shift_mm_per_s": null, "quadrupole_splitting_mm_per_s": 2.12, "Vzz_1e21_V_per_m2": 19.9, "asymmetry": 0.16, "Vzz_axis": "along b"}}}, "ground_state": {"method": "r²SCAN", "program": "dft", "energy_above_hull_meV_per_atom": 50, "magnetic_order": "none"}, "notes_on_the_results": {"notes": ["The parameters are for atoms at rest. Velocities are for the γ ray of 77.3 keV. The splitting has the sign of eQVzz, for the ground level's tabulated quadrupole moment Q of +547 mb (Stone, IAEA, INDC(NDS)-0833, 2021).", "At Au the isomer shift comes out as +6.78 mm/s.", "By Löwdin's projections in the DFT code, Au's d orbitals hold 9.70 electrons, and dxy + dx²−y² − (dxz + dyz)/2 − dz² is +0.01, with z along the axis of Vzz. These counts move charge from anions to cations, so they compare only between sites with like neighbours, and to about 0.03 electron. A positive imbalance makes Vzz more positive, but uneven p orbitals, which aren't counted, often outweigh it.", "The isomer shift is against a source in Pt, from the density at the nucleus by a straight line that is fitted to the measured shifts of 12 sites. It misses those by nearly a fifth of their range, so the shift isn't given as a value."]}, "run_times": {"this_property": ["r²SCAN single point with electric field gradients (8 atoms, 1,540 k-points): 3.1 min on 4 vCPUs (Intel Xeon).", "r²SCAN single point with electric field gradients on a coarser k-mesh as a check (8 atoms, 672 k-points): 2.2 min on 4 vCPUs (Intel Xeon).", "r²SCAN single point (8 atoms, 336 k-points): 80 s on 4 vCPUs (AMD EPYC).", "Together these used 27 vCPU-minutes."]}}